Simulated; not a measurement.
{"formula": "Mg3Sb2", "space_group": "P-3m1", "property": "the band gap in LAK, TASK, mTASK or HLE17, semilocal stand-ins for a hybrid", "method": {"name": "a meta-GGA made for gaps, starting from the crystal as relaxed in r²SCAN+rVV10", "program": "VASP 6.6.1", "settings": {"functional": "mTASK"}, "run_in": "mTASK", "in_general": "Each meta-GGA is self-consistent on the ground state's structure and magnetic order, without spin–orbit coupling. In our tests against measured gaps, mean errors for s–p semiconductors and wide-gap insulators were: TASK +0.1 and −0.5 eV, mTASK +0.4 and +0.5, LAK −0.2 and −2.4, HLE17 −0.3 and −1.7, and r²SCAN −0.6 and −2.5. All were low for oxides with empty d shells, and TASK averaged −0.7 in oxides and fluorides. VASP gives the levels, and our own scripts find the band edges. Any check in GPAW calls Libxc through a wrapper of our own for LAK and HLE17, and makes some of its PAW files afresh."}, "structure": {"cell": {"a": 4.554, "c": 7.216}, "sites": [["Mg", "1a", 0, 0, 0], ["Mg", "2d", "1/3", "2/3", 0.3666], ["Sb", "2d", "1/3", "2/3", 0.7721]], "relaxed_in": "r²SCAN+rVV10", "starting_structure": "a measured one from the Crystallography Open Database"}, "values": {"band_gap_in_mTASK_in_eV": 1.49, "excess_of_the_least_direct_gap_over_the_band_gap_in_mTASK_in_eV": 1.39}, "notes_on_the_results": {"notes": ["Band gap in mTASK, by VASP, on the structure that r²SCAN+rVV10 gave: 1.49 eV, indirect, from Γ to K. The least direct gap is 2.88 eV, at Γ.", "Band gap in r²SCAN+rVV10 itself, by our DFT code in the ground state: 0.56 eV, indirect, from Γ to K."]}, "run_times": {"this_calculation": ["VASP, mTASK ground state and band-edge search (5 atoms, 196 k-points): 79 s on 16 vCPUs (AMD EPYC)."]}}